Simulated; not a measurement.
{"formula": "CaNiZn", "space_group": "Imma", "property": "electric field gradients and quadrupole couplings", "method": {"name": "r²SCAN", "program": "our DFT code", "known_error": "In our tests on 74 crystals, 83 quadrupole couplings of various elements lay typically 10% from the measured ones, and within 25% four times in five, though small ones can be far off."}, "notes": ["The gradients are for atoms at rest. Vzz is the tensor's principal value of largest size. A coupling is the size of eQVzz/h, for the isotope's tabulated quadrupole moment Q (Stone, IAEA, INDC(NDS)-0833, 2021).", "The gradient at Ni is less sure than the known error says. In our repeats of gradients over 0.3 × 10²¹ V/m² that passed our other checks, our DFT code's and VASP's sizes differed by over a quarter at 17 of 48 sites of Ni and 12 of 44 of Ir, against 4% of all others."], "caution": "Some of these results are doubtful; see the notes after them.", "structure": {"cell": {"a": 5.324, "b": 5.367, "c": 7.186}, "sites": [["Ca", "4e", 0, 0.25, 0.6336], ["Ni", "4a", 0, 0, 0], ["Zn", "4c", 0.25, 0.25, 0.25]], "relaxed_in": "r²SCAN", "starting_structure": "a calculated one from the Alexandria database"}, "values": {"sites": {"Ca": {"Vzz_1e21_V_per_m2": -0.43, "asymmetry": 0.17, "isotope": "43Ca", "quadrupole_coupling_size_MHz": 0.428, "highest_NQR_line_MHz": 0.092}, "Ni": {"Vzz_1e21_V_per_m2": 2.82, "asymmetry": 0.76, "isotope": "61Ni", "quadrupole_coupling_size_MHz": 11.0, "highest_NQR_line_MHz": 6.03}, "Zn": {"Vzz_1e21_V_per_m2": 4.77, "asymmetry": 0.94, "Vzz_axis": "at 90° to its shortest bond (to Ni)", "isotope": "67Zn", "quadrupole_coupling_size_MHz": 14.1, "highest_NQR_line_MHz": 3.76}}}, "ground_state": {"method": "r²SCAN", "program": "our DFT code", "energy_above_hull_meV_per_atom": 49, "magnetic_order": "none"}, "notes_on_the_results": {"notes": ["At Ca and Ni, a coarser mesh of k-points may change the gradient by up to a quarter, or by 0.04 × 10²¹ V/m² where it is small.", "Where the asymmetry is near 1, Vzz's sign and axis say little.", "The remaining notes are on the crystal's structure and ground state.", "Another structure of this formula, one built by analogy with a form of CaPdZn, in space group Pnma, lies 13 meV per atom below the crystal."]}, "run_times": {"this_property": ["Our DFT code, r²SCAN single point with electric field gradients (6 atoms, 3,888 k-points): 16 s on 16 vCPUs (AMD EPYC).", "Our DFT code, r²SCAN single point with electric field gradients (6 atoms, 12×12×12 k-mesh): 40 s on 4 vCPUs (Intel Xeon).", "Together these used 6.9 vCPU-minutes."]}}